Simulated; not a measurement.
{"formula": "CsCdGaBr4", "space_group": "P2_1/m", "property": "spin–orbit splittings at the band edges", "method": {"name": "r²SCAN with spin–orbit coupling", "program": "dft", "known_error": "In our tests on 11 semiconductors with no atom heavier than tellurium, r²SCAN's split-off energies were typically 5% under the measured ones (in Carrier and Wei, arXiv:cond-mat/0403409), while its gaps are usually too narrow, and its spin splittings have had only one test against measurement (Sakano et al., arXiv:1205.3005)."}, "notes": ["The bands, and so the gap, were made self-consistent with spin–orbit coupling, with no atom moved.", "The crystal has an inversion, which with time reversal keeps every level twofold, so no band's spins are split.", "Coordinates of k are in the reciprocal axes of the conventional cell.", "The remaining notes are on the crystal's structure and ground state.", "The gap of a halide in r²SCAN+rVV10 is typically 25 to 35% too narrow, by our tests."], "caution": "The crystal's structure or ground state is in some doubt; see the notes after the results.", "structure": {"cell": {"a": 6.294, "b": 7.672, "c": 10.926, "beta": 113.83}, "sites": [["Cs", "2e", 0.302, 0.25, 0.0793], ["Cd", "2e", 0.7948, 0.25, 0.6891], ["Ga", "2e", 0.1012, 0.25, 0.461], ["Br", "2e", 0.5445, 0.25, 0.435], ["Br", "2e", 0.6578, 0.25, 0.8816], ["Br", "4f", -0.0772, 0.0199, 0.2448]], "relaxed_in": "r²SCAN+rVV10", "starting_structure": "a calculated one from the Alexandria database"}, "values": {"r²SCAN_gap_without_the_coupling_eV": 3.16, "r²SCAN_gap_with_the_coupling_eV": 3.14, "valence_top_at": "zone-boundary point k = (0.5, 0, 0)", "conduction_bottom_at": "near k = (0.02, 0, −0.15)", "valence_spin_splitting_meV": 0, "valence_spin_splitting_coefficient_α_eV_Å": 0, "conduction_spin_splitting_meV": 0, "conduction_spin_splitting_coefficient_α_eV_Å": 0}, "ground_state": {"method": "r²SCAN+rVV10", "program": "dft", "energy_above_hull_meV_per_atom": 100, "magnetic_order": "none"}, "notes_on_the_results": {"notes": ["Without the coupling, neither edge is a threefold level that lies clear of the other bands, so no split-off energy is given.", "The remaining notes are on the crystal's structure and ground state.", "The crystal's relaxation moved far from the starting structure."]}, "run_times": {"this_property": ["r²SCAN single point (14 atoms, 24 k-points): 21 s on 4 vCPUs (Intel Xeon).", "r²SCAN single point (14 atoms, 90 k-points): 18 s on 16 vCPUs (Intel Xeon).", "r²SCAN single point with band energies, 2 runs (14 atoms, 24 k-points): 9 s (bands at 36 k-points) and 17 s (bands at 55 k-points) on 16 vCPUs (Intel Xeon).", "r²SCAN single point with band energies (14 atoms, 24 k-points, bands at 10 k-points): 23 s on 4 vCPUs (Intel Xeon).", "r²SCAN+SOC single point with band energies (14 atoms, 24 k-points, with a search for the band edges over many further k-points): 33 s on 16 vCPUs (Intel Xeon).", "Together these used 23 vCPU-minutes."]}}